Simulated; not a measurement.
{"formula": "Cd4P2I3", "space_group": "Pbca", "property": "the gap in a hybrid made for molecules, with unscreened exchange at long range", "method": {"name": "a long-range corrected hybrid, starting from the crystal as relaxed in r²SCAN+rVV10", "program": "dft", "settings": {"hybrid": "LC-wPBE"}, "run_in": "LC-ωPBE", "as_run": ["The DFT code calculated the crystal as relaxed in r²SCAN+rVV10, with no atom moved, in LC-ωPBE, which has no exact exchange at short range and 100% at long range, on PBE."], "in_general": "CAM-B3LYP (Yanai et al., 2004) and LC-ωPBE (Vydrov and Scuseria, 2006) lack a crystal's screening. Spin–orbit coupling and zero-point motion are left out. Allowing for those, in our tests CAM-B3LYP's gaps were 1 to 3 eV too wide in semiconductors and main-group oxides, and LC-ωPBE's 4 to 5, reaching 5 and 7 with partly filled d shells. CAM-B3LYP was within about 1 eV in alkali halides and alkaline-earth fluorides. The DFT code gives the levels and the moments. Our own scripts find the band edges, taking levels between the k-mesh's points from a like hybrid of shorter range.", "caveats": ["Spin–orbit coupling, which is left out, may narrow this gap. In our tests on 207 iodides, pooled over methods from PBE and r²SCAN to hybrids and G₀W₀, it took 0.2 eV off the gap in the median, and up to 0.5."]}, "notes": ["The DFT code calculated the crystal as relaxed in r²SCAN+rVV10, with no atom moved, in LC-ωPBE, which has no exact exchange at short range and 100% at long range, on PBE."], "values": {"band_gap_by_LC-ωPBE_in_eV": 7.08}, "structure": {"cell": {"a": 12.62, "b": 12.927, "c": 12.706}, "sites": [["Cd", "8c", 0.0418, 0.2142, 0.0709], ["Cd", "8c", 0.0879, 0.0614, 0.791], ["Cd", "8c", 0.0941, 0.516, 0.9288], ["Cd", "8c", 0.203, 0.5908, 0.5759], ["P", "8c", 0.0531, 0.5467, 0.4515], ["P", "8c", 0.0957, 0.1026, 0.5971], ["I", "8c", 0.0628, 0.7468, 0.6756], ["I", "8c", 0.1842, 0.0765, 0.2457], ["I", "8c", 0.2472, 0.6808, 0.9288]], "relaxed_in": "r²SCAN+rVV10", "starting_structure": "a measured one from the Crystallography Open Database"}, "notes_on_the_results": {"notes": ["Band gap (LC-ωPBE): 7.08 eV, direct, at Γ. Spin–orbit coupling, which is left out, may narrow this gap. In our tests on 207 iodides, pooled over methods from PBE and r²SCAN to hybrids and G₀W₀, it took 0.2 eV off the gap in the median, and up to 0.5. r²SCAN+rVV10's own gap is 1.98 eV, and direct."]}, "run_times": {"this_calculation": ["LC-ωPBE single point (72 atoms, 2 k-points): 17 min on 32 vCPUs (Intel Xeon)."]}}